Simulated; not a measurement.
{"property": "migration barrier, by several methods", "host": "Si3N4", "host_structure": "β-phase", "defect": "interstitial As", "charge": -1, "unpaired_electrons": 0, "definition": "The highest point of the lowest path that was found on which the guest can travel without end in at least one direction, counted from the defect's lowest form (a form is a relaxed local minimum), at a fixed charge and spin. As for diffusion in equilibrium, the path needn't pass through that form, though a guest that starts there has to get out of it first. The guest may take a host atom's site while that atom stays beside it (within 3.3 Å for the lowest form, unless the path has a lower one, and about 4.3 Å on the way, or 0.3 Å more in the larger cell). It leaves out the energy to form the defect, and any trapping at others. That path is r²SCAN's, for travel along [0 0 1]. A rough first look in r²SCAN tried the charges +5, +3, +1 and −1, and set aside +5, for which it had no lowest form that held its carriers. This one was taken as the lowest of the rest over part of the gap. It needn't be the stable one at a given Fermi level.", "in_every_method": "The structures are r²SCAN's, in fixed supercells on the host's r²SCAN lattice, and the other methods' values are at those. A method shares the doubts of those that it builds on. There is no zero-point, thermal or spin–orbit term, and the two functionals have no added dispersion term. The values are for supercells with no spin polarisation, and a state with opposite moments on two parts of the defect can be lower. A charged cell has a uniform background, and no correction, which would nearly cancel in a barrier.", "check_against_measurements": "Only the two functionals were set against measurements of anything like this defect. The search can miss a lower form or path, which no later method would mend, and a measured barrier can include trapping or be along a harder direction.", "methods": [{"method": "r²SCAN", "program": "dft", "how": "Plane-wave PAW DFT, on the host's r²SCAN lattice, with the supercell fixed and all atoms free. Forms were relaxed from many starts and joined by climbing-image elastic bands, in r²SCAN at 420 eV, in 126 sites with one mean-value k-point. The search then went on from its low forms and hops in 280 sites with the Γ point. In all it took 74 relaxations and 55 bands in r²SCAN. r²SCAN's barrier is from single points on the deciding structures, at 520 eV with one mean-value k-point. Those runs were made earlier, and aren't among the times below.", "known_error": "It missed 10 loosely measured barriers of interstitials, most in nitrides, by 0.43 eV on average (at worst 1.15 too low).", "barrier_eV": 0.38}, {"method": "HSE06", "program": "dft", "how": "r²SCAN's value, plus the change from r²SCAN to HSE06 in self-consistent single points, in 126 sites at 520 eV with one mean-value k-point.", "known_error": "With its own structures it did about as well as r²SCAN on those.", "barrier_eV": 0.36}, {"method": "RPA+ on r²SCAN's orbitals", "program": "dft", "how": "r²SCAN's value, plus the change from r²SCAN to exact exchange with random-phase correlation and a local short-range correction, evaluated once on r²SCAN's orbitals. That is for the whole cell of 126 sites at 500 eV, without the cores' correlation, at the one k-point (½, ½, 0).", "known_error": "It wasn't checked on this sort of defect, and was no nearer than r²SCAN to other guests' measured barriers. Another k-point moved its change by up to 0.24 eV in a test with a small gap, and by 0.03 or less in four others.", "barrier_eV": 0.36, "each_run_with_its_scf": ["24.9 minutes on 32 vCPUs, with 25 GiB", "26.4 minutes on 32 vCPUs, with 25 GiB"]}, {"method": "RPA+ on HSE06's orbitals", "program": "dft", "how": "HSE06's value, plus the change from HSE06 to exact exchange with random-phase correlation and a local short-range correction, evaluated once on HSE06's orbitals. That is for the whole cell of 126 sites at 500 eV, without the cores' correlation, at the one k-point (½, ½, 0).", "known_error": "It wasn't checked on this sort of defect, and was no nearer than r²SCAN to other guests' measured barriers. Other k-points moved its change by up to 0.05 eV in five hops in Si and Ge.", "barrier_eV": 0.36, "each_run_with_its_scf": ["28.1 minutes on 32 vCPUs, with 32 GiB", "31.9 minutes on 32 vCPUs, with 32 GiB"]}, {"method": "CCSD(T) embedded in RPA+", "program": "dft", "how": "The value in RPA+ on HSE06's orbitals, plus the change when coupled cluster with singles, doubles and perturbative triples replaces it for 40 electrons on and around 1 As, 3 N and 3 Si, in the same cell and at the same k-point. It keeps about 8 to 11 virtual natural orbitals for each occupied one, with an MP2 correction for more. The rest of the crystal stays in RPA+.", "known_error": "It wasn't checked on this sort of defect, and was no nearer than r²SCAN to other guests' measured barriers. A larger region or more virtual orbitals moved it by up to 0.03 eV in five simple closed-shell hops.", "barrier_eV": 0.35, "each_run_with_its_scf_and_rpa": ["54.9 minutes on 32 vCPUs, with 34 GiB", "65.5 minutes on 32 vCPUs, with 34 GiB"]}], "warnings_in_those_runs": {"correlation_precision": "With these settings, the correlated method runs partly below double precision."}, "structures": {"about": "r²SCAN's places in the smaller cell, in Å, of the atoms near the change, at the minimum and then at the saddle, where like atoms are paired by nearness. The saddle needn't lie beside the minimum, so the arrows needn't show a single hop, and an atom's periodic image may be nearer to the guest than the place that is shown. A star marks CCSD(T)'s region.", "unit_cell_ang": [[7.605, 0.0, 0.0], [-3.803, 6.587, 0.0], [0.0, 0.0, 2.906]], "supercell_ang": [[0.0, 0.0, 8.717], [0.0, 13.173, 0.0], [-11.408, -6.587, 0.0]], "atoms": ["As* 0.00 0.00 0.00 → -0.24 0.22 -0.72", "N* 2.15 0.00 0.01 → 2.09 0.03 -0.05", "Si* 0.02 -2.32 0.00 → -0.06 -2.37 -0.05", "N* -2.69 0.41 -1.44 → -2.57 0.40 -1.39", "N* -1.76 -1.93 0.00 → -1.79 -2.01 0.04", "Si* 1.97 1.80 0.01 → 1.98 1.81 -0.01", "Si* -0.46 2.92 -1.44 → -0.42 2.81 -1.39", "Si 2.17 -0.99 -1.49 → 2.15 -0.96 -1.52", "Si -2.69 1.39 0.01 → -2.64 1.40 0.07", "N 1.19 2.32 -1.46 → 1.31 2.44 -1.48", "Si 2.17 -0.99 1.50 → 2.15 -0.93 1.43", "Si -2.47 -1.33 -1.45 → -2.46 -1.37 -1.43", "N 0.96 -2.23 -1.53 → 0.94 -2.23 -1.52", "N -1.35 2.53 0.01 → -1.43 2.66 0.07", "N 0.96 -2.22 1.54 → 0.78 -1.98 1.44", "N 1.19 2.32 1.47 → 1.13 2.25 1.45", "N -2.69 0.41 1.45 → -2.67 0.40 1.50", "Si -2.47 -1.33 1.46 → -2.49 -1.34 1.47", "N -1.25 2.38 -2.89 → -1.26 2.41 -2.89", "N -1.60 -1.77 -2.89 → -1.62 -1.82 -2.89", "Si -0.46 2.92 1.45 → -0.48 2.95 1.48", "N 2.14 0.02 -2.90 → 2.19 0.03 -2.94"]}, "run_times": ["r²SCAN single point, in the DFT code, 2 runs (127 atoms): 12 s each on 16 vCPUs (AMD EPYC).", "HSE06 single point, in the DFT code, 2 runs (127 atoms): 48 to 49 s each on 16 vCPUs (AMD EPYC).", "RPA+ single point on r²SCAN's orbitals, in the DFT code, 2 runs (127 atoms): 1,493 to 1,583 s each on 32 vCPUs (AMD EPYC).", "RPA+ single point on HSE06's orbitals, in the DFT code, 2 runs (127 atoms): 1,684 to 1,916 s each on 32 vCPUs (AMD EPYC).", "CCSD(T) within RPA+ single point on HSE06's orbitals, in the DFT code, 2 runs (127 atoms): 3,294 to 3,932 s each on 32 vCPUs (AMD EPYC)."]}